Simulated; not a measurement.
{"formula": "Pt7AuBi2Sb2", "space_group": "I4/mmm", "property": "plasma frequency and Fermi velocity", "method": {"name": "r²SCAN", "program": "The DFT code and BoltzTraP2 26.3.1", "known_error": "In our tests on 28 metals, its plasma frequencies missed the measured ones by 13% in the median and were mostly too high, most of all in the magnets Fe and FeSn, at 1.7 and 2.6 times the measured."}, "notes": ["BoltzTraP2 interpolated the bands from 10229 irreducible k-points. The sums over the Fermi surface are at 300 K, without spin–orbit coupling. The plasma frequency is Drude's, unscreened. All electrons are taken to have one mean free path λ, which isn't calculated. Correlations that make electrons heavier are left out."], "values": {"plasma_frequency_eV": 4.44, "rms_fermi_velocity_1e5_m_per_s": 5.36, "resistivity_times_mean_free_path_1e-16_ohm_m2": 15.2, "lowest_plasma_frequency_eV": 2.55, "highest_plasma_frequency_eV": 5.13, "resistivity_times_mean_free_path_along_best_axis_1e-16_ohm_m2": 11.5, "resistivity_times_mean_free_path_along_worst_axis_1e-16_ohm_m2": 40.8}, "structure": {"cell": {"a": 3.983, "c": 31.924}, "sites": [["Pt", "2a", 0, 0, 0], ["Pt", "4e", 0, 0, 0.1995], ["Pt", "8g", 0, 0.5, 0.0649], ["Au", "2b", 0, 0, 0.5], ["Bi", "4e", 0, 0, 0.2866], ["Sb", "4e", 0, 0, 0.118]], "relaxed_in": "r²SCAN", "starting_structure": "a calculated one from the Alexandria database"}, "ground_state": {"method": "r²SCAN", "program": "dft", "energy_above_hull_meV_per_atom": 48, "magnetic_order": "none"}, "notes_on_the_results": {"notes": ["The plasma frequency is 5.13 eV in the ab plane and 2.55 along c, with a root mean square of 4.44. On their own k-mesh, these sums have 0.55 states per eV and atom at the Fermi level.", "The resistivity times λ is 11.5 × 10⁻¹⁶ Ω m² in the ab plane and 40.8 along c, with a harmonic mean of 15.2."]}, "run_times": {"this_property": ["r²SCAN single point with band energies (12 atoms, 200 k-points, bands at 35 k-points): 32 s on 4 vCPUs (Intel Xeon).", "r²SCAN single point with band energies, 24 runs (12 atoms, 200 k-points): from 15 s (bands at 119 k-points) to 2.1 min (bands at 930 k-points) on 16 vCPUs, summing to 17 min.", "BoltzTraP2, band interpolation and Boltzmann transport, 4 runs (12 atoms, 10 bands): from 3 s (35 irreducible k-points) to 14 s (1,275 irreducible k-points) on 4 vCPUs (AMD EPYC), summing to 29 s.", "BoltzTraP2, band interpolation and Boltzmann transport, 2 runs (12 atoms, 10 bands): 69 s (3,653 irreducible k-points) and 9.0 min (10,229 irreducible k-points) on 32 vCPUs.", "Together these used 10 vCPU-hours."]}}